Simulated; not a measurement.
{"formula": "Sc2Au3In", "space_group": "P-3m1", "property": "electric field gradients and quadrupole couplings", "method": {"name": "r²SCAN", "program": "dft", "known_error": "In our tests on 74 crystals, 83 quadrupole couplings of various elements lay typically 10% from the measured ones, and within 25% four times in five, though small ones can be far off."}, "notes": ["Spin–orbit coupling is left out, which can move the gradients at and beside Au and In. In our tests it moved some heavy elements' by next to nothing, and Bi's in Bi₂Se₃ by over half."], "caution": "Some of these results are doubtful; see the notes after them.", "structure": {"cell": {"a": 4.764, "c": 11.807}, "sites": [["Sc", "1a", 0, 0, 0], ["Sc", "1b", 0, 0, 0.5], ["Sc", "2d", "1/3", "2/3", 0.1781], ["Au", "2c", 0, 0, 0.2381], ["Au", "2d", "1/3", "2/3", 0.4223], ["Au", "2d", "1/3", "2/3", 0.9387], ["In", "2d", "1/3", "2/3", 0.6698]], "relaxed_in": "r²SCAN", "starting_structure": "a calculated one from the Alexandria database"}, "values": {"sites": null}, "ground_state": {"method": "r²SCAN", "program": "dft", "energy_above_hull_meV_per_atom": 53, "magnetic_order": "none"}, "notes_on_the_results": {"notes": ["The gradients are for atoms at rest. Vzz is the tensor's principal value of largest size, in 10²¹ V/m², and η its asymmetry. C_Q is the size of eQVzz/h, for ¹⁹⁷Au, which has spin 3/2 and Q = +547 mb (Stone, IAEA, INDC(NDS)-0833, 2021). A site's number counts its element's sites in the structure's order. None is given as a value, since a gradient at Au didn't settle.", "The gradient at Au1 didn't settle, since its Vzz of about +0.12 changes by 0.26 on a coarser mesh of k-points.", "At Au2, Vzz = −1.13 along c (along its bonds to In and Sc) and η = 0, so ¹⁹⁷Au has C_Q = 14.9 MHz and its NQR line at 7.47 MHz. A coarser mesh of k-points changes it by 12%.", "At Au3, Vzz = +8.61 along c (towards a neighbouring Sc) and η = 0, so ¹⁹⁷Au has C_Q = 114 MHz and its NQR line at 57.0 MHz. A coarser mesh of k-points changes it by 6%.", "By Löwdin's projections, Au2's d orbitals hold 9.64 electrons, and dxy + dx²−y² − (dxz + dyz)/2 − dz² is 0.00, with z along the axis of Vzz; Au3's d orbitals hold 9.61 electrons, and dxy + dx²−y² − (dxz + dyz)/2 − dz² is +0.01, with z along the axis of Vzz. These counts move charge from anions to cations, so they compare only between sites with like neighbours, and to about 0.03 electron. A positive imbalance makes Vzz more positive, but uneven p orbitals, which aren't counted, often outweigh it.", "Vzz at other sites: Sc1 +0.42, Sc2 +2.08, Sc3 −0.93, In +2.29.", "At another element's site that isn't called unsure, a coarser mesh of k-points may change the gradient by up to a quarter, or by 0.04 × 10²¹ V/m² where it is small."]}, "run_times": {"this_property": ["r²SCAN single point with electric field gradients, 2 runs (12 atoms, 800 eV cutoff): 17 s (540 k-points) and 34 s (882 k-points) on 16 vCPUs (AMD EPYC).", "r²SCAN single point (12 atoms, 540 k-points): 13 s on 16 vCPUs (AMD EPYC).", "Together these used 17 vCPU-minutes."]}}